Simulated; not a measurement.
{"material": "amorphous SiO₂/largely crystalline HfO₂ with an oxide layer of 75% Zr and 25% Ta", "family": "dipole layers between amorphous silica and largely crystalline hafnia", "design": {"dopant": "Zr", "codopant": "Ta", "share": 25}, "added_cations_1e14_per_cm2": {"Ta": 1.81, "Zr": 5.44}, "method": "Learned potentials made this structure. NEP89 quenched the two films, and PET-MAD relaxed them, and then, with every mass set to 25 u, melted the middle of the stack at 5000 K, held it at 3200 K for 4.5 ps, cooled it to 1400 K in 9 ps and then to 100 K, and relaxed it. r²SCAN at 500 eV (PAW, Γ point, dipole correction) then relaxed it for up to 12 steps, towards 0.12 eV/Å. Atoms tagged 0 stayed where the potentials put them, and those tagged 2 moved as one body. The undoped stacks' and crystalline oxides' values were calculated beforehand in the DFT code, with the same PAW files. A threshold shift is the vacuum step of a blank, which is the same stack with a layer of HfO₂, less this stack's.", "check_against_measurements": "This method missed its check: for six elements, differences between mean shifts were 0.32 V off, where 0.25 was allowed and predicting no change gives 0.44. That supports a large change's direction, and not its size. The other quantities are unchecked. No measured shift was compared for Zr.", "limits": "There is no silicon channel, gate metal or fixed charge, and the layer was put at the interface by hand. The potentials have no explicit long-range electrostatics. PET-MAD's energies favour large dipoles more than r²SCAN's do, so it probably exaggerates differences between layers. The slab's free faces can set its gap. The melt's height is fixed by an assumed volume for each oxide, which the added thickness mostly repeats.", "note": "This is one small glass. Its step scatters from glass to glass by 0.6 to 1.2 V, depending on the layer, so only the mean of many is a prediction. A state's shares are as the DFT code divides it among the atoms, and another division would give other shares.", "zero_of_the_shifts": "The blank only adds HfO₂ to HfO₂, which should shift nothing, yet its vacuum step lies 0.26 ± 0.05 V from that of the stack with no layer, for an unknown cause. So the zero of these shifts is unsure by about that much, and those from the blank were mostly more negative than the measured ones. This layer's mean shift is negative from the blank and positive from the stack with no layer, so the calculation doesn't show which way it moves a threshold.", "threshold_shift_of_all_cells_V": {"mean": -0.126, "standard_error": 0.059, "cells": 127, "mean_from_the_stack_with_no_layer": 0.139}, "r2SCAN": {"vacuum_step_hafnia_less_silica_eV": -1.486, "slab_gap_eV": 4.203, "highest_filled_state_shares": {"Si": 0.02, "O": 0.96, "Hf": 0.0, "Zr": 0.02, "Ta": 0.0}, "lowest_empty_state_shares": {"Si": 0.0, "O": 0.33, "Hf": 0.15, "Zr": 0.04, "Ta": 0.48}, "threshold_shift_V": 0.219, "largest_force_left_eV_per_angstrom": 0.114, "dopants": {"Ta": {"effective_coordination_number": 6.02, "oxygen_bond_angstrom": 1.991, "share_of_its_oxygens_on_Si": 0.09, "share_of_its_oxygens_on_Hf": 0.82}, "Zr": {"effective_coordination_number": 4.79, "oxygen_bond_angstrom": 2.042, "share_of_its_oxygens_on_Si": 0.44, "share_of_its_oxygens_on_Hf": 0.48}}, "Si_O_Si_bridges": 41, "oxygens_on_one_Si": 14, "O_O_bonds": 0}, "structure_from_the_learned_potentials": {"cell_angstrom": [10.5, 10.5, 29.0], "elements": "Si O Si O O O O O O Si O O Si O O O Si O O O Si O O O Si O O O O O Si O Si Si Si Si Si Si O O O O O Si Si O O O Si O O Si O Si Si O O Si O Si O O O O Si O O O O O Si O O O O Hf O O O O Hf O O Hf O Hf Hf O O O O O Hf O Hf O Hf O Hf Hf Hf O Hf O Hf O Hf O Hf O O Hf O O Hf O Hf O O O O O O Hf Hf Hf Hf O O O O Hf O O O O O O O O O Hf O O O O Zr O Ta Zr O O O O O O O O Zr O Zr O Zr O O O O Ta Zr", "tags": "1101011001111011100000001111101011110001110010010010100110011011100100011222211212221212111121121112121222112221121122111211122112222222111122121111111111111111111111111", "positions_angstrom": [[2.615, 1.741, 13.332], [2.23, 1.855, 11.79], [9.562, 9.841, 6.373], [1.216, 5.069, 11.705], [8.583, 8.67, 5.765], [9.438, 9.206, 18.249], [4.263, 1.699, 13.606], [3.155, 3.699, 7.928], [9.185, 4.072, 5.668], [1.221, 7.191, 15.366], [4.301, 9.031, 9.935], [2.804, 0.619, 9.586], [7.965, 8.132, 9.512], [2.905, 9.26, 7.66], [3.233, 5.608, 9.772], [5.65, 3.407, 9.725], [2.913, 9.528, 9.261], [1.441, 1.63, 7.364], [7.373, 2.01, 5.847], [2.531, 6.176, 7.378], [7.741, 3.559, 6.299], [5.068, 5.57, 7.658], [2.299, 7.861, 5.437], [6.284, 1.317, 8.119], [5.487, 9.135, 11.05], [7.593, 4.205, 20.046], [9.437, 8.813, 9.647], [3.136, 6.544, 12.331], [5.355, 8.054, 12.207], [8.574, 0.166, 7.39], [1.645, 1.444, 10.368], [7.752, 3.458, 7.955], [2.79, 5.326, 11.343], [6.876, 2.566, 9.031], [5.426, 3.984, 11.252], [7.924, 2.793, 11.785], [7.122, 0.737, 6.862], [2.515, 6.272, 5.76], [0.587, 4.054, 7.383], [0.656, 7.933, 16.664], [6.33, 3.009, 12.222], [8.573, 4.318, 11.5], [2.121, 0.061, 5.459], [1.067, 1.28, 5.795], [7.739, 5.778, 11.384], [4.037, 5.784, 5.283], [10.129, 0.573, 5.46], [1.599, 8.819, 9.936], [3.575, 5.255, 8.212], [0.416, 9.106, 6.884], [6.158, 5.435, 11.383], [7.108, 8.424, 6.464], [0.037, 9.144, 12.083], [5.492, 5.781, 6.097], [1.964, 9.177, 6.334], [6.932, 9.042, 10.35], [9.848, 0.331, 14.816], [1.657, 3.068, 8.1], [7.347, 8.009, 8.023], [5.248, 0.389, 13.386], [8.055, 6.596, 10.028], [6.373, 9.893, 6.304], [3.882, 4.102, 11.693], [9.925, 4.118, 14.296], [0.18, 9.419, 10.494], [0.985, 2.749, 5.086], [1.237, 5.369, 5.212], [7.833, 2.115, 10.288], [6.233, 7.219, 5.831], [6.572, 4.59, 5.771], [0.334, 4.105, 5.783], [8.47, 6.509, 12.605], [4.286, 8.668, 16.865], [2.376, 8.144, 22.094], [0.613, 3.21, 23.909], [4.125, 7.03, 22.381], [5.871, 5.624, 21.895], [0.638, 1.46, 20.224], [1.843, 5.736, 15.511], [7.629, 0.404, 23.846], [3.991, 2.594, 18.276], [4.121, 3.214, 23.907], [0.62, 0.402, 23.852], [4.119, 1.779, 22.382], [9.388, 4.036, 18.216], [0.625, 7.027, 22.387], [9.356, 5.33, 19.798], [7.617, 3.213, 23.905], [9.454, 6.773, 18.407], [2.196, 3.97, 18.029], [5.592, 6.895, 18.264], [9.322, 1.48, 18.315], [9.367, 4.363, 23.482], [0.637, 4.22, 20.03], [5.907, 5.394, 19.717], [2.363, 0.367, 21.897], [9.312, 0.108, 19.812], [4.185, 4.187, 19.614], [7.714, 2.846, 18.455], [2.367, 4.362, 23.482], [2.348, 0.145, 19.811], [5.869, 2.895, 22.087], [7.73, 8.052, 18.431], [4.118, 5.654, 23.848], [0.615, 1.777, 22.38], [4.131, 8.462, 23.909], [5.995, 0.245, 19.772], [6.549, 9.776, 17.914], [5.87, 4.364, 23.476], [7.625, 8.463, 23.907], [5.876, 8.147, 22.086], [5.777, 2.659, 15.331], [7.684, 1.517, 20.243], [9.368, 5.623, 21.902], [2.384, 5.285, 19.763], [0.467, 2.714, 16.354], [9.378, 9.615, 23.478], [9.378, 8.145, 22.094], [4.678, 9.606, 14.216], [1.98, 0.34, 13.794], [0.686, 6.79, 20.2], [0.63, 8.46, 23.914], [2.216, 8.267, 14.609], [6.212, 5.902, 16.284], [2.083, 3.859, 15.904], [7.62, 1.779, 22.376], [5.878, 9.612, 23.477], [7.55, 6.754, 20.117], [4.041, 1.423, 20.205], [5.872, 0.37, 21.895], [7.616, 5.656, 23.854], [7.625, 7.03, 22.382], [4.122, 0.404, 23.851], [2.366, 2.891, 22.097], [9.374, 0.37, 21.891], [2.361, 5.619, 21.899], [2.321, 1.438, 18.256], [6.395, 4.502, 17.832], [4.071, 6.714, 20.249], [4.315, 9.424, 19.728], [0.619, 5.652, 23.859], [2.376, 9.613, 23.483], [0.537, 9.437, 20.08], [9.367, 2.897, 22.089], [5.89, 1.933, 18.587], [1.328, 2.854, 9.649], [0.5, 2.726, 18.514], [7.636, 2.38, 16.253], [3.874, 7.957, 18.552], [5.603, 9.973, 16.16], [5.444, 0.106, 11.821], [6.489, 4.425, 14.973], [4.804, 6.61, 15.118], [0.297, 0.545, 10.369], [4.763, 1.138, 16.555], [2.396, 6.691, 18.302], [0.055, 7.186, 14.211], [6.431, 0.824, 14.429], [10.185, 5.507, 13.009], [2.226, 9.112, 18.442], [0.516, 9.537, 13.937], [2.167, 3.033, 14.134], [4.045, 7.633, 13.677], [8.679, 2.108, 13.002], [7.427, 7.423, 16.508], [7.612, 9.458, 20.085], [4.091, 3.501, 16.313], [0.511, 8.057, 18.629], [9.319, 2.258, 14.993]]}, "structure_after_r2SCAN": {"cell_angstrom": [10.5, 10.5, 29.0], "elements": "Si O Si O O O O O O Si O O Si O O O Si O O O Si O O O Si O O O O O Si O Si Si Si Si Si Si O O O O O Si Si O O O Si O O Si O Si Si O O Si O Si O O O O Si O O O O O Si O O O O Hf O O O O Hf O O Hf O Hf Hf O O O O O Hf O Hf O Hf O Hf Hf Hf O Hf O Hf O Hf O Hf O O Hf O O Hf O Hf O O O O O O Hf Hf Hf Hf O O O O Hf O O O O O O O O O Hf O O O O Zr O Ta Zr O O O O O O O O Zr O Zr O Zr O O O O Ta Zr", "tags": "1101011001111011100000001111101011110001110010010010100110011011100100011222211212221212111121121112121222112221121122111211122112222222111122121111111111111111111111111", "positions_angstrom": [[2.686, 1.546, 13.252], [2.257, 1.757, 11.74], [9.562, 9.841, 6.373], [1.24, 4.92, 11.634], [8.583, 8.67, 5.765], [9.566, 8.965, 18.109], [4.334, 1.521, 13.528], [3.155, 3.699, 7.928], [9.185, 4.072, 5.668], [1.325, 7.011, 15.24], [4.375, 8.922, 9.837], [2.871, 0.554, 9.574], [8.023, 8.04, 9.485], [2.905, 9.26, 7.66], [3.259, 5.576, 9.773], [5.673, 3.369, 9.724], [2.97, 9.468, 9.249], [1.441, 1.63, 7.364], [7.373, 2.01, 5.847], [2.531, 6.176, 7.378], [7.741, 3.559, 6.299], [5.068, 5.57, 7.658], [2.299, 7.861, 5.437], [6.284, 1.317, 8.119], [5.534, 8.994, 10.975], [7.721, 3.941, 19.906], [9.507, 8.695, 9.581], [3.1, 6.442, 12.319], [5.371, 7.891, 12.106], [8.574, 0.166, 7.39], [1.678, 1.364, 10.312], [7.752, 3.458, 7.955], [2.806, 5.225, 11.318], [6.896, 2.546, 9.02], [5.462, 3.91, 11.255], [7.962, 2.708, 11.757], [7.122, 0.737, 6.862], [2.515, 6.272, 5.76], [0.587, 4.054, 7.383], [0.754, 7.716, 16.548], [6.367, 2.915, 12.212], [8.603, 4.236, 11.481], [2.121, 0.061, 5.459], [1.067, 1.28, 5.795], [7.778, 5.706, 11.351], [4.037, 5.784, 5.283], [10.129, 0.573, 5.46], [1.676, 8.74, 9.936], [3.575, 5.255, 8.212], [0.416, 9.106, 6.884], [6.202, 5.351, 11.397], [7.108, 8.424, 6.464], [0.061, 9.025, 12.015], [5.492, 5.781, 6.097], [1.964, 9.177, 6.334], [7.021, 8.932, 10.373], [9.984, 0.201, 14.731], [1.657, 3.068, 8.1], [7.347, 8.009, 8.023], [5.314, 0.212, 13.298], [8.087, 6.491, 9.972], [6.373, 9.893, 6.304], [3.916, 4.026, 11.682], [10.016, 4.001, 14.239], [0.233, 9.324, 10.438], [0.985, 2.749, 5.086], [1.237, 5.369, 5.212], [7.86, 2.06, 10.252], [6.233, 7.219, 5.831], [6.572, 4.59, 5.771], [0.334, 4.105, 5.783], [8.519, 6.44, 12.559], [4.46, 8.444, 16.72], [2.512, 7.854, 21.941], [0.749, 2.921, 23.756], [4.261, 6.741, 22.228], [6.006, 5.334, 21.742], [0.773, 1.192, 20.072], [1.947, 5.556, 15.358], [7.765, 0.114, 23.693], [4.125, 2.338, 18.114], [4.257, 2.925, 23.754], [0.755, 0.112, 23.699], [4.254, 1.49, 22.229], [9.517, 3.796, 18.073], [0.761, 6.738, 22.234], [9.479, 5.073, 19.645], [7.753, 2.924, 23.752], [9.566, 6.53, 18.261], [2.341, 3.722, 17.902], [5.747, 6.669, 18.129], [9.461, 1.235, 18.16], [9.503, 4.073, 23.329], [0.772, 3.965, 19.882], [6.05, 5.134, 19.562], [2.499, 0.077, 21.744], [9.445, -0.145, 19.656], [4.329, 3.944, 19.454], [7.851, 2.6, 18.301], [2.503, 4.073, 23.329], [2.481, -0.109, 19.654], [6.005, 2.605, 21.934], [7.858, 7.821, 18.299], [4.253, 5.364, 23.695], [0.751, 1.487, 22.227], [4.267, 8.173, 23.756], [6.129, 0.01, 19.626], [6.71, 9.598, 17.79], [6.006, 4.074, 23.323], [7.76, 8.173, 23.754], [6.011, 7.857, 21.932], [5.897, 2.486, 15.173], [7.831, 1.246, 20.09], [9.504, 5.333, 21.748], [2.524, 5.032, 19.606], [0.598, 2.541, 16.249], [9.514, 9.326, 23.325], [9.514, 7.855, 21.941], [4.76, 9.43, 14.132], [2.101, 0.111, 13.661], [0.829, 6.523, 20.04], [0.766, 8.17, 23.761], [2.32, 8.108, 14.541], [6.356, 5.724, 16.136], [2.209, 3.695, 15.801], [7.756, 1.489, 22.223], [6.014, 9.323, 23.324], [7.687, 6.489, 19.974], [4.164, 1.16, 20.052], [6.008, 0.081, 21.742], [7.752, 5.366, 23.701], [7.761, 6.74, 22.228], [4.257, 0.114, 23.698], [2.502, 2.601, 21.944], [9.509, 0.08, 21.738], [2.497, 5.329, 21.746], [2.455, 1.181, 18.099], [6.559, 4.302, 17.676], [4.197, 6.466, 20.09], [4.458, 9.176, 19.57], [0.755, 5.362, 23.706], [2.512, 9.323, 23.33], [0.671, 9.172, 19.942], [9.503, 2.608, 21.936], [6.021, 1.732, 18.493], [1.346, 2.794, 9.64], [0.634, 2.48, 18.378], [7.748, 2.163, 16.131], [4.016, 7.714, 18.396], [5.774, 9.766, 16.037], [5.448, -0.037, 11.729], [6.663, 4.23, 14.851], [4.906, 6.348, 14.99], [0.34, 0.448, 10.292], [4.935, 0.938, 16.446], [2.543, 6.439, 18.132], [0.149, 7.046, 14.1], [6.534, 0.63, 14.296], [10.219, 5.367, 12.926], [2.365, 8.857, 18.302], [0.591, 9.361, 13.862], [2.221, 2.814, 14.074], [4.125, 7.465, 13.623], [8.734, 2.003, 12.947], [7.507, 7.306, 16.337], [7.742, 9.192, 19.948], [4.224, 3.296, 16.168], [0.636, 7.806, 18.499], [9.444, 2.123, 14.915]]}, "run_times": ["melt and quench of 2 cells with the learned potential PET-MAD, 64 runs (169 atoms): 3,575 to 5,745 s each on 4 vCPUs (AMD EPYC).", "r²SCAN relaxation, 128 runs (169 atoms): 101 to 1,097 s each on 16 vCPUs (AMD EPYC, Intel Xeon).", "HSE06 single point, 4 runs (169 atoms): 649 to 826 s each on 16 vCPUs (AMD EPYC, Intel Xeon)."]}